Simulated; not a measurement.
{"formula": "Ca2Mg2In2N", "space_group": "I4_1/amd", "property": "optical response and colour of a metal", "method": {"name": "r²SCAN", "program": "dft", "known_error": "In our tests on 21 metals, its reflectance near 633 nm missed the measured one by 4 percentage points in the median, but by 19 to 28 in copper, TiN and AuAl₂, and in an earlier test by 38 in VN."}, "notes": ["The spectrum is that of independent particles, without local fields or spin–orbit coupling. The free electrons' damping isn't calculated, but taken as 0.1 eV. The transitions between bands are smeared by 0.1 eV, and their lifetimes, which would smooth peaks and dips, are left out.", "A reflectance is a flat surface's at normal incidence, and the colour is that of its mirror reflection in daylight. They and ε are means over polarisations. The film is free-standing and has that mean ε, and the sunlight is AM1.5G. The sphere is far smaller than the wavelength, and a value for a range is a mean over photon energy. The dip is the lowest clear local minimum from 390 to 750 nm, and its place is only rough.", "The lowest plasmon is taken as the first energy at which ε₁ rises through zero with an ε₂ under 2, or under 5 if that zero is sharp. The strongest peak of energy loss can lie far higher. Over 8 eV ε₁ often grazes zero, so the plasmon can be many eV wide, and another zero could have counted. Its energy hasn't been tested against measurement."], "values": {"unscreened_plasma_energy_of_free_electrons_eV": 3.39, "least_unscreened_plasma_energy_over_polarisations_eV": 2.35, "polarisation_of_plasmon_and_onset": "across c", "lowest_plasmon_eV": 8.01, "interband_onset_eV": null, "reflectance_percent": {"450 nm": 54, "550 nm": 55, "633 nm": 58, "650 nm": 57}, "permittivity_at_633_nm": {"ε1": 1.3, "ε2": 29}, "dip_in_reflectance": {"wavelength_nm": 520, "reflectance_percent": 52}, "interband_ε2": {"0.5 eV": 7.4, "0.75 eV": 5.5, "1 eV": 12, "1.25 eV": 17, "1.5 eV": 20, "2 eV": 28, "3 eV": 15, "5 eV": 3.7}, "colour_CIELAB": {"L*": 79, "a*": 3, "b*": 2, "C*": 4}, "sunlight_absorbed_by_an_opaque_piece_percent": 48, "daylight_through_a_10_nm_film_percent": 22, "width_of_hyperbolic_range_eV": 0.0, "absorption_of_a_small_sphere_in_water_um2_per_um3": {"400 to 700 nm": 14, "700 to 1350 nm": 3.5}, "mean_interband_ε2_from_800_to_2500_nm": 12}, "structure": {"origin_choice": 2, "cell": {"a": 4.876, "c": 25.252}, "sites": [["Ca", "8e", 0, 0.25, 0.1263], ["Mg", "8e", 0, 0.25, 0.7916], ["In", "8e", 0, 0.25, 0.2846], ["N", "4a", 0, 0.75, 0.125]], "relaxed_in": "r²SCAN", "starting_structure": "a calculated one, made by putting other elements into a structure from the Materials Project or the Crystallography Open Database and relaxing it with the learned potential PET-OMat"}, "ground_state": {"method": "r²SCAN", "program": "dft", "energy_above_hull_meV_per_atom": 42, "magnetic_order": "none"}, "notes_on_the_results": {"notes": ["The free electrons' plasma energy is 3.39 eV (3.8 across c and 2.3 along c). The plasmon is given for light polarised across c, where the crystal conducts best. That polarisation's ε₁ first rises through zero at 0.71 eV, but with an ε₂ of 9.4 that is too damped to count as a plasmon. The lowest zero that is sharp, or has little loss, is the plasmon at 8.01 eV. By axis, the lowest plasmons are: none under 8 eV (a zero at 0.71 eV is too damped) across c and 0.65 eV along c.", "Up to 8 eV, the mean ε₂ of the transitions between bands has a local peak of 30 at 1.9 eV. For light polarised across c, the ε₂ of the transitions between bands is already over 1 at 0.3 eV, the lowest energy that is looked at, so no onset is given. A clear window, in which it stays under 1 just above the plasmon, is looked for only where the plasmon lies under 5 eV.", "At 633 nm, by axis, ε is −3.0 + 34i across c and 9.7 + 20i along c. Depending on the polarisation, it reflects 63% across c and 49% along c, a contrast of 15 points by the unrounded values.", "Between 0.5 and 5 eV, a small sphere of it in water absorbs with its most prominent peak at 0.67 eV, where its cross-section for each volume is 7.7 μm² per μm³ and ε is −5.5 + 8.7i for the polarisation that absorbs most. By 5 eV that cross-section has risen further, to 138. The sphere's plasmon needs ε₁ near −3.5 and a small ε₂.", "From 1.93 eV to 3.42 eV, ε₁ is negative for one polarisation and positive for another, and that is the widest of several such stretches. But to count as hyperbolic it has to be larger in size than ε₂ in both, and no such range is 0.05 eV wide. Within that stretch it comes nearest at 2.16 eV, where ε is −8.1 + 21i across c and 6.7 + 17i along c."]}, "run_times": {"this_property": ["r²SCAN single point with independent-particle optics (14 atoms, 243 k-points, 177 bands, k·p interpolation between the k-points): 2.3 min on 4 vCPUs (AMD EPYC)."]}}